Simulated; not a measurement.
{"formula": "CsTmMnBr6", "space_group": "P312", "property": "effective masses", "method": {"name": "r²SCAN+U+rVV10 without spin–orbit coupling or phonons, as the bare bands' conductivity masses, averaged over each edge's carriers at 300 K", "program": "Our DFT code and BoltzTraP2 26.3.1"}, "notes": ["A carrier's mass is the harmonic mean over directions.", "The distance to the next band is the least at one k-point, among the states within 0.1 eV of the edge.", "A density-of-states mass is that of one band with both spins which would hold as many carriers.", "Real 4f levels, which are left out, can lie within the gap, and then take the place of a band edge.", "The moments are held in their order, which a real crystal may have lost at 300 K. Another order, even of nearly the same energy, can halve or double a heavy mass.", "These masses can depend strongly on the U, and with the same U two codes differed by a quarter in one of our tests. Real carriers in such a crystal may hop as small polarons, which are left out.", "Coordinates of k are in the reciprocal axes of the conventional cell.", "The remaining notes are on the crystal's structure and ground state.", "Tm is calculated as trivalent, with its 4f electrons held in the core, so their moment and levels are left out. Its PAW file is pslibrary's, regenerated with an added f projector that was set by agreement with VASP.", "Tm's empty 4f level may really lie below the conduction band, and narrow the gap.", "In our tests on five chlorides and bromides, the gap in r²SCAN with a U was up to 1.5 eV too narrow.", "r²SCAN+U+rVV10 can choose the wrong magnetic order, or give one to a crystal that really has none."], "caution": "Some of these results are doubtful; see the notes after them.", "values": {"electron_mass_mₑ": 4.0, "electron_masses_by_direction_mₑ": {"in the ab plane": 3.0, "along c": 11}, "electron_density_of_states_mass_mₑ": 3.6, "effective_density_of_conduction_states_at_300_K_per_cm3": 1.7e+20, "conduction_bottom_at": "Γ", "distance_to_the_next_conduction_band_of_its_spin_eV": 0.01, "distance_to_the_conduction_bottom_of_the_other_spin_eV": 0.02, "hole_mass_mₑ": 7.3, "hole_masses_by_direction_mₑ": {"in the ab plane": 6.0, "along c": 13}, "hole_density_of_states_mass_mₑ": 6.7, "effective_density_of_valence_states_at_300_K_per_cm3": 4.3e+20, "valence_top_at": "near k = (0, 0, 0.13)", "distance_to_the_next_valence_band_of_its_spin_eV": 0.0, "distance_to_the_valence_top_of_the_other_spin_eV": 0.62}, "structure": {"cell": {"a": 6.991, "c": 8.095}, "sites": [["Cs", "1a", 0, 0, 0], ["Tm", "1d", "1/3", "2/3", 0.5], ["Mn", "1f", "2/3", "1/3", 0.5], ["Br", "6l", 0.3696, 0.0057, 0.3057]], "relaxed_in": "r²SCAN+U+rVV10 (U = 1.7 eV on Mn)", "starting_structure": "a calculated one from the Alexandria database"}, "ground_state": {"method": "r²SCAN+U+rVV10", "program": "our DFT code", "energy_above_hull_meV_per_atom": 41, "magnetic_order_without_4f_moments": "ferromagnetic", "kind_of_order_is_decided_in_this_method": false}, "notes_on_the_results": {"notes": ["The remaining notes are on the crystal's structure and ground state.", "The magnetic order is undecided, since the lowest states are too close to rank with confidence.", "The gap depends on the order: in r²SCAN+U+rVV10 and on the same k-points, another state, with opposed spins and no net moment, has a gap that is 0.11 eV wider."], "on_the_method": {"known_error": "We have no test on magnets or on bands as narrow as its electrons' and holes', whose masses depend strongly on the functional and the U, and whose real carriers often hop as small polarons."}}, "run_times": {"this_property": ["Our DFT code, r²SCAN+U+rVV10 single point with band energies, 6 runs (9 atoms, 192 k-points, spin-polarised): from 25 s (bands at 27 k-points) to 84 s (bands at 320 k-points) on 16 vCPUs (Intel Xeon), summing to 5.4 min.", "BoltzTraP2, band interpolation and Boltzmann transport (9 atoms, 7 bands, 230 irreducible k-points): 4 s on 4 vCPUs (Intel Xeon).", "Together these used 86 vCPU-minutes."]}}